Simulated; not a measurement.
{"reaction": "MoCl5(NCMe) → MoCl5 + MeCN", "what": "Loss of NCMe from (acetonitrile)pentachloromolybdenum as a neutral molecule, in the gas", "ligands": {"NCMe": "acetonitrile"}, "about": "Each species is calculated as one uncharged molecule in vacuum, in its lowest form found, whatever its form in a real solid, liquid or vapour. Molecules are chosen to fill series, and some have never been made.", "series": ["Loss of NCMe from MCl5(NCMe) as a neutral molecule, in the gas", "Loss of L from MoCl5L as a neutral molecule, in the gas"], "method": {"program": "The DFT code, in Gaussian basis sets, with all electrons and scalar relativity (X2C).", "structures": "Shapes, conformers and spins were searched with the learned potential OrbMol-v2. The lowest few of each spin were then relaxed in PBE0-D3(BJ), which also gave the harmonic vibrations. That used x2c-TZVPPall on C and H, and the energies' basis on other atoms.", "energies": "Single points on those structures, each with a search for lower electronic states, in x2c-TZVPPall (quadruple zeta from K on) with added diffuse functions, and with no counterpoise correction. Open shells are unrestricted, and so is a singlet where that lowers it. Each species has the spin that is lowest in ωB97M-V, which is the main method. ωB97M(2) is a double hybrid. Its second-order term can fail badly for a partly filled d shell, above all in the first row.", "CCSD(T)": "On restricted Hartree–Fock orbitals, in x2c-TZVPPall, plus MP2's change on going to x2c-QZVPPall with added diffuse functions. Hf to Hg instead have cc-pwCVTZ-PP and cc-pwCVQZ-PP, with core potentials. The valence is correlated, with any shells just under it, and the rest is frozen. It isn't extrapolated to a complete basis.", "thermal_terms": "An ideal gas at 1 bar, of rigid rotors with PBE0-D3(BJ)'s unscaled harmonic vibrations. The entropy of modes under about 100 cm⁻¹ is damped by Grimme's formula. Only one conformer counts, so entropies and free energies of floppy molecules are rough. All the methods share these terms, and the spin–orbit shift.", "charges_and_bond_orders": "Intrinsic charges and spin populations come from the DFT code's own form of intrinsic atomic orbitals, and bond orders are Wiberg–Mayer indices in similar orbitals.", "spin_orbit_coupling": "Its shift is that of self-consistent two-component PBE0, in a triple-zeta basis with spin–orbit core potentials on heavy atoms. A light degenerate radical has its first-order lowering instead, and a free F, Cl or Br atom has its hydride's shift plus that lowering (an atom's from the DFT code's built-in PBE atom)."}, "check_against_measurements": "On 25 measured binding enthalpies of neutral ligands (mostly CO on transition metals, and amines and ethers on group 13), ωB97M-V is off by a mean of 13 kJ/mol (12%), and misses the marks that were set beforehand. Its changes between like molecules are 52% off, and 23 of the 27 clear ones have the right sign. The other methods' mean errors are PBE0-D3(BJ) 14% (a miss), r²SCAN-D4 17% (a miss), ωB97M(2) 27% (a miss), CCSD(T) 9.9% on 18. CCSD(T)'s leaves out 2 cases with a free Cu atom or opposed spins, withheld by a rule made after this check showed that such values can be far off.", "check_of_the_search": "Of 139 random reactions that were searched again, with 2.5 times the effort and other random starts, 0 of 263 species and 2 of 32 saddles came out over 4 kJ/mol lower. The largest fall in a barrier was 41 kJ/mol (13%). The reaction enthalpies moved by a mean of 0.1 kJ/mol (0.04%). That leaves out 1 whose repeat hadn't ended.", "products_less_reactants": {"enthalpy_at_298_K_kJ_per_mol": {"ωB97M-V": 58.2, "PBE0-D3(BJ)": 61.6, "r²SCAN-D4": 63.1, "ωB97M(2)": 65.2, "CCSD(T)": 60.8}, "agreement": "The 5 values agree on its sign. They span 7 kJ/mol, or 12% of ωB97M-V's.", "its_parts_kJ_per_mol": {"ωB97M-V electronic energy": 64.5, "spin–orbit shift": -0.6, "PBE0-D3(BJ) zero-point energy": -4.9, "heating to 298 K": -0.7}, "PBE0-D3(BJ)_entropy_at_298_K_J_per_mol_K": 140, "ωB97M-V_Gibbs_energy_at_1_bar_kJ_per_mol": {"298 K": 17, "500 K": -14, "700 K": -44}, "D3(BJ)_dispersion's_part_of_PBE0's_value_kJ_per_mol": 14.5}, "the_broken_bond_in_PBE0-D3(BJ)": {"ligand": "NCMe", "distances_Å": {"Mo–N": 2.219}, "bond_order": 0.33, "relaxed_force_constant_N_per_m": 98, "ligand's_intrinsic_charge_e": 0.18, "ligand's_Bader_charge_e": 0.09, "electronic_energy_to_part_the_unrelaxed_fragments_kJ_per_mol": 111, "their_relaxation_afterwards_kJ_per_mol": {"the rest": -42, "the ligand": -1}}, "ceilings_on_the_rate": {"method": "A rough ceiling, as no path was searched: the equilibrium constant, times the rate at which the two products would rejoin if every collision of hard spheres 5 Å across did so, and at most kT/h. A barrier to rejoining, a change of spin or the need to line up makes the real rate lower, perhaps by powers of ten. It's the forward rate alone, in the high-pressure limit, so a small molecule at a reactor's pressure can be far slower, and a surface far faster. The rates aren't checked against measurements, and an error of 10 kJ/mol changes one 8-fold at 300 °C. The methods share their entropies, whose error can be tenfold too, and isn't in the spread.", "200 °C": {"log10_of_the_rate_per_s": {"ωB97M-V": 10.9, "PBE0-D3(BJ)": 10.5, "r²SCAN-D4": 10.3, "ωB97M(2)": 10.1, "CCSD(T)": 10.6}, "spread_across_methods_in_powers_of_ten": 0.8, "in_ωB97M-V": {"set_by": "the products' parting", "ΔH_kJ_per_mol": 56, "log10_of_the_prefactor_of_exp(−ΔH/RT)_per_s": 17.1}}, "300 °C": {"log10_of_the_rate_per_s": {"ωB97M-V": 12.0, "PBE0-D3(BJ)": 11.7, "r²SCAN-D4": 11.6, "ωB97M(2)": 11.4, "CCSD(T)": 11.8}, "spread_across_methods_in_powers_of_ten": 0.6, "in_ωB97M-V": {"set_by": "the products' parting", "ΔH_kJ_per_mol": 55, "log10_of_the_prefactor_of_exp(−ΔH/RT)_per_s": 17.0}}, "400 °C": {"log10_of_the_rate_per_s": {"ωB97M-V": 12.8, "PBE0-D3(BJ)": 12.5, "r²SCAN-D4": 12.4, "ωB97M(2)": 12.3, "CCSD(T)": 12.6}, "spread_across_methods_in_powers_of_ten": 0.5, "in_ωB97M-V": {"set_by": "the products' parting", "ΔH_kJ_per_mol": 54, "log10_of_the_prefactor_of_exp(−ΔH/RT)_per_s": 17.0}}}, "species": [{"species": "MoCl5(NCMe)", "name": "(acetonitrile)pentachloromolybdenum", "formula": "C2H3Cl5MoN", "spin": "doublet", "⟨S²⟩_in_ωB97M-V": 0.757, "starts_relaxed": {"by the learned potential": 48, "by DFT, until clearly higher": 1}, "in_PBE0-D3(BJ)": {"bonds_to_the_centre": [{"ligand": "Cl", "count": 2, "distances_Å": {"Mo–Cl": 2.274}, "bond_order": 0.94, "relaxed_force_constant_N_per_m": 201, "ligand's_intrinsic_charge_e": -0.25}, {"ligand": "Cl", "count": 2, "distances_Å": {"Mo–Cl": 2.313}, "bond_order": 0.84, "relaxed_force_constant_N_per_m": 188, "ligand's_intrinsic_charge_e": -0.35}, {"ligand": "Cl", "count": 1, "distances_Å": {"Mo–Cl": 2.24}, "bond_order": 1.01, "relaxed_force_constant_N_per_m": 256, "ligand's_intrinsic_charge_e": -0.23}, {"ligand": "NCMe", "count": 1, "distances_Å": {"Mo–N": 2.219}, "bond_order": 0.33, "relaxed_force_constant_N_per_m": 98, "ligand's_intrinsic_charge_e": 0.18}], "angles_degrees": {"Cl–Mo–Cl": [90, 92, 100, 160, 177], "Cl–Mo–N": [80, 88, 180]}, "centre's_charge_e": {"intrinsic": 1.24, "Bader": 2.2}, "centre's_intrinsic_spin_population": 0.88, "dipole_moment_D": 8.17, "highest_filled_level_eV": -7.1, "orbital_gap_eV": 2.47, "zero_point_energy_kJ_per_mol": 141.8, "entropy_at_298_K_J_per_mol_K": 503, "strongest_harmonic_infrared_bands_[cm⁻¹,km/mol]": [[379, 215], [391, 210], [414, 103], [1455, 27], [2445, 84]], "atoms_Å": "Mo 0.000 0.000 0.000; Cl 1.082 -1.532 -1.285; Cl -1.501 -1.631 0.662; Cl 1.157 -0.202 1.908; Cl 1.433 1.642 -0.772; Cl -1.492 1.604 0.609; C -2.498 0.417 -4.079; C -1.745 0.296 -2.857; N -1.149 0.198 -1.887; H -3.129 1.305 -4.034; H -1.813 0.504 -4.923; H -3.125 -0.465 -4.211"}}, {"species": "MoCl5", "name": "molybdenum pentachloride", "formula": "Cl5Mo", "spin": "doublet", "⟨S²⟩_in_ωB97M-V": 0.757, "starts_relaxed": {"by the learned potential": 16, "by DFT, until clearly higher": 6}, "in_PBE0-D3(BJ)": {"bonds_to_the_centre": [{"ligand": "Cl", "count": 2, "distances_Å": {"Mo–Cl": 2.229}, "bond_order": 1.02, "relaxed_force_constant_N_per_m": 234, "ligand's_intrinsic_charge_e": -0.21}, {"ligand": "Cl", "count": 2, "distances_Å": {"Mo–Cl": 2.291}, "bond_order": 0.89, "relaxed_force_constant_N_per_m": 210, "ligand's_intrinsic_charge_e": -0.31}, {"ligand": "Cl", "count": 1, "distances_Å": {"Mo–Cl": 2.205}, "bond_order": 1.07, "relaxed_force_constant_N_per_m": 226, "ligand's_intrinsic_charge_e": -0.17}], "angles_degrees": {"Cl–Mo–Cl": [89, 93, 119, 121, 174]}, "centre's_charge_e": {"intrinsic": 1.2, "Bader": 2.09}, "centre's_intrinsic_spin_population": 0.89, "dipole_moment_D": 0.82, "highest_filled_level_eV": -7.73, "orbital_gap_eV": 2.44, "zero_point_energy_kJ_per_mol": 17.7, "entropy_at_298_K_J_per_mol_K": 401, "strongest_harmonic_infrared_bands_[cm⁻¹,km/mol]": [[151, 13], [180, 4], [396, 198], [429, 148], [452, 115]], "atoms_Å": "Mo 0.000 0.000 0.000; Cl -1.721 0.029 -1.417; Cl -1.262 -1.284 1.418; Cl 0.102 1.559 1.590; Cl 1.571 -1.539 -0.168; Cl 1.106 1.438 -1.401"}}, {"species": "MeCN", "name": "acetonitrile", "formula": "C2H3N", "smiles": "CC#N", "spin": "singlet"}], "run_times": ["search over shapes, conformers and spins, with the learned potential OrbMol-v2, 3 runs (6 to 12 atoms): 12 to 76 s each on 4 vCPUs (AMD EPYC).", "PBE0-D3(BJ) relaxations and vibrations, in the DFT code (12 atoms): 677 s on 8 vCPUs (AMD EPYC).", "single points in four functionals, with PBE0's charges and bond orders, in the DFT code (12 atoms): 290 s on 8 vCPUs (AMD EPYC).", "PBE0-D3(BJ) relaxations and vibrations, in the DFT code, 2 runs (6 atoms): 22 to 1,957 s each on 4 vCPUs (AMD EPYC).", "single points in four functionals, with PBE0's charges and bond orders, in the DFT code, 2 runs (6 atoms): 14 to 144 s each on 4 vCPUs (AMD EPYC).", "PBE0 single points without and with spin–orbit coupling, in the DFT code (12 atoms): 141 s on 8 vCPUs (AMD EPYC).", "CCSD(T) in a triple-zeta basis, and MP2 in a quadruple-zeta one, in the DFT code (12 atoms): 127 s on one H200.", "PBE0 single points without and with spin–orbit coupling, in the DFT code, 2 runs (6 atoms): 4 to 94 s each on 4 vCPUs (AMD EPYC).", "CCSD(T) in a triple-zeta basis, and MP2 in a quadruple-zeta one, in the DFT code (6 atoms): 484 s on 16 vCPUs (AMD EPYC).", "CCSD(T) in a triple-zeta basis, and MP2 in a quadruple-zeta one, in the DFT code (6 atoms): 6 s on 4 vCPUs (AMD EPYC).", "PBE0-D3(BJ) single points of the two unrelaxed fragments, in the DFT code (6 atoms): 19 s on 4 vCPUs (AMD EPYC)."]}